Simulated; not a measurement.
{"formula": "Tm", "space_group": "P6_3/mmc", "property": "relaxed structure and ground state", "method": {"name": "optB86b-vdW", "program": "VASP 6.6.1", "in_general": "The crystal is relaxed with density functional theory in VASP, a plane-wave PAW code, using optB86b-vdW, a nonlocal van der Waals functional, with spin. DFT starts from a learned potential's guess (PET-MAD or PET-OMat) where that lies near the starting structure, and from the starting structure too where the guess goes far. A few collinear magnetic orders are tried wherever a moment survives, and the relaxation keeps the starting symmetry unless such an order lowers it. All this is at 0 K, for perfectly ordered crystals, without zero-point energy, spin–orbit coupling or a Hubbard U. VASP gives the energies, forces and stresses, and our own optimiser moves the atoms and the cell, with the stress corrected for the finite cutoff.", "caveats": ["Holding 4f in the core can leave false steps in formation energy against La and Lu, which keep it in the valence. We haven't measured them in optB86b-vdW. A frozen 4f shell overstates the lanthanides' contraction. In our r²SCAN tests against measured cells, insulators' volumes were typically 2% too large with Pr or Nd and 1 to 2% too small with Dy to Tm, against 0.5% too large with Y, La or Lu.", "Our PAW files hold the 4f electrons of Tm in the core, as those of a trivalent ion, so its 4f moments and levels are left out unless a method treats that shell by name."]}, "notes": ["Tm is calculated as trivalent, with its 4f electrons held in the core, so their moment and levels are left out.", "Holding 4f in the core can leave false steps in formation energy against La and Lu, which keep it in the valence. We haven't measured them in optB86b-vdW. A frozen 4f shell overstates the lanthanides' contraction. In our r²SCAN tests against measured cells, insulators' volumes were typically 2% too large with Pr or Nd and 1 to 2% too small with Dy to Tm, against 0.5% too large with Y, La or Lu."], "structure": {"cell": {"a": 3.515, "c": 5.457}, "sites": [["Tm", "2c", "1/3", "2/3", 0.25]], "relaxed_in": "optB86b-vdW", "starting_structure": "a measured one from the Crystallography Open Database", "before_relaxation": {"space_group": "P6_3/mmc", "cell": {"a": 3.543, "c": 5.571}, "sites": [["Tm", "2c", "1/3", "2/3", 0.25]]}}, "values": {"volume_Å3_per_atom": 29.2, "density_g_per_cm3": 9.61, "formation_energy_eV_per_atom": 0.0, "band_gap_eV": 0.0, "magnetic_order_without_4f_moments": "none"}, "measured": ["Measured at an unlisted temperature: a = 3.543 Å and c = 5.571 Å (Harris and Raynor, Journal of the Less-Common Metals 17, 336, 1969; COD 1540058). The relaxed volume is 3.6% smaller."], "notes_on_the_results": {"notes": ["Relaxed Tm: space group P6_3/mmc, 2 atoms in the primitive cell, 29.20 Å³ per atom, 9.61 g/cm³", "Neighbours: Tm has 12 Tm (6 at 3.40 and 6 at 3.52 Å) [anticuboctahedron].", "Formation energy: 0.000 eV per atom, from hcp Tm (space group P6_3/mmc).", "Magnetism: no moments. No lower state came from starting with parallel or opposed spins. Tm's 4f moment is left out, since its 4f electrons are held in the core.", "Band gap (optB86b-vdW): none, so it is a metal. The density of states at the Fermi level, averaged over about 0.1 eV, is 1.64 per eV per atom."]}, "run_times": {"this_calculation": ["VASP, optB86b-vdW single point, 7 runs (light settings): from 11 s (2 atoms, 1,008 k-points) to 61 s (4 atoms, 504 k-points, spin-polarised) on 16 vCPUs, summing to 3.2 min.", "The learned potential PET-OMat, finite-difference Hessian to precondition DFT's relaxation, 2 runs (2 atoms): 12 to 13 s each on 4 vCPUs (AMD EPYC).", "VASP, optB86b-vdW relaxation, 2 runs (2 atoms, 3 steps): 31 s (968 k-points) and 48 s (2,250 k-points) on 16 vCPUs (AMD EPYC).", "VASP, optB86b-vdW single point with band energies (2 atoms, 847 k-points, bands at 174 k-points): 24 s on 16 vCPUs (Intel Xeon).", "Together these used 80 vCPU-minutes."]}}